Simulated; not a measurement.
{"formula": "Pb3Sn4S8", "space_group": "C2/m", "property": "Bader charges", "method": {"name": "r²SCAN+rVV10, with Bader's analysis of the density", "program": "our DFT code", "known_error": "In our tests on over 100 crystals, our DFT code's and VASP's mean charges of an element differed by 0.01 e in the median, and by about 0.3 e at most, in perchlorates, where our DFT code's match a calculation with all the electrons."}, "notes": ["Sites are numbered by element in the order of the structure's list, and are given only where an element's atoms differ by 0.05 e or more.", "A Bader charge is not an oxidation state: in a salt it's usually smaller, and in an alloy it also counts how the atoms share the space.", "Our own script averages the atoms' charges, and gives any maximum of the density on a bond between two like atoms of a non-metal or metalloid to those atoms.", "Electrons between the atoms, as in an electride, count as an atom's unless the density has a maximum there.", "The values leave out spin–orbit coupling."], "caution": "The crystal's structure or ground state is in some doubt; see the notes after the results.", "values": {"mean_charges_e": {"Pb": 1.06, "Sn": 1.22, "S": -1.01}, "charges_of_unlike_sites_e": {"Sn1": 1.09, "Sn2": 1.68, "Sn3": 1.06, "S1": -1.05, "S2": -1.0, "S3": -1.0, "S4": -0.99}, "mean_basin_volumes_Å3": {"Pb": 24.4, "Sn": 21.2, "S": 28.7}}, "structure": {"cell": {"a": 11.651, "b": 11.649, "c": 8.205, "beta": 134.77}, "sites": [["Pb", "2a", 0, 0, 0], ["Pb", "4f", 0.25, 0.25, 0.5], ["Sn", "2b", 0, 0.5, 0], ["Sn", "2d", 0, 0.5, 0.5], ["Sn", "4e", 0.25, 0.25, 0], ["S", "4g", 0, 0.2529, 0], ["S", "4h", 0, 0.2761, 0.5], ["S", "4i", 0.2774, 0, 0.0501], ["S", "4i", 0.2798, 0, 0.5048]], "relaxed_in": "r²SCAN+rVV10", "starting_structure": "a calculated one from the Alexandria database"}, "ground_state": {"method": "r²SCAN+rVV10", "program": "our DFT code", "energy_above_hull_meV_per_atom": 76, "magnetic_order": "none"}, "notes_on_the_results": {"notes": ["The remaining notes are on the crystal's structure and ground state.", "The ground state's bands, in r²SCAN+rVV10, touch or overlap only slightly, and that functional can close a real gap."]}, "run_times": {"this_property": ["Our DFT code, r²SCAN+rVV10 single point with Bader charges (15 atoms, 5×5×5 k-mesh): 18 s on 16 vCPUs (Intel Xeon)."]}}